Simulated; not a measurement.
{"formula": "Ca2Rh3IrSi4", "space_group": "P-4m2", "property": "band gap", "method": {"name": "HSE06, without phonons or spin–orbit coupling", "program": "dft", "known_error": "In our tests HSE06 closed several narrow gaps, of up to 0.3 eV, and an optical one of 0.75 eV. A zero can also be false where the real crystal has a lower symmetry."}, "values": {"band_gap_eV": 0.0, "band_gap_with_spin_orbit_eV": null}, "structure": {"cell": {"a": 4.101, "c": 9.887}, "sites": [["Ca", "2g", 0, 0.5, 0.2516], ["Rh", "1a", 0, 0, 0], ["Rh", "2g", 0, 0.5, 0.6275], ["Ir", "1b", 0.5, 0.5, 0], ["Si", "1c", 0.5, 0.5, 0.5], ["Si", "1d", 0, 0, 0.5], ["Si", "2g", 0, 0.5, 0.8745]], "relaxed_in": "r²SCAN", "starting_structure": "a calculated one from the Alexandria database"}, "ground_state": {"method": "r²SCAN", "program": "dft", "energy_above_hull_meV_per_atom": 82, "band_gap_eV": 0.0, "band_gap_with_spin_orbit_eV": 0.0, "magnetic_order": "none"}, "notes_on_the_results": {"notes": ["HSE06 with spin–orbit coupling wasn't run, since so plain a metal would have no gap with it either."]}, "run_times": {"this_property": ["HSE06 single point with band energies (10 atoms, 147 k-points, bands at 10 k-points): 36 s on 16 vCPUs (AMD EPYC)."]}}